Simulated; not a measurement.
{"formula": "AgBiSCl2", "space_group": "Cmcm", "property": "doping limits", "method": {"name": "r²SCAN supercells of the charged native defects, at one k-point, corrected for their size, and set against HSE06's band edges", "program": "VASP 6.6.1, with our DFT code for the band edges and the permittivity, and pydefect 0.10.1 for the correction", "known_error": "Where two crystals' limits differed by 0.75 eV or more, the one with the lower value had reached the higher measured carrier density in 26 of 26 p-type pairs, mostly against three oxides, and 36 of 47 n-type ones, and in wide gaps the limits can be too hopeful by 0.7 eV or more."}, "notes": ["A limit is the Fermi level at which the first of these native defects costs nothing, and says nothing of whether a dopant dissolves or is shallow. The growth may be as rich in Cl as the element is at 0 K, and isn't limited by the hot gas.", "The remaining notes are on the crystal's structure and ground state.", "r²SCAN puts Cu's and Ag's filled d levels too high, so such a compound's gap is typically 1 to 2 eV too narrow, and can close.", "With spin–orbit coupling a gap in r²SCAN is usually too narrow, so it needn't be nearer the real one than the gap without."], "values": {"host_band_gap_eV": 1.96, "p_type_limit_above_valence_band_eV": null, "n_type_limit_below_conduction_band_eV": 0.57, "growth_for_these_limits": "the best for each doping"}, "structure": {"cell": {"a": 4.022, "b": 13.846, "c": 8.741}, "sites": [["Ag", "4a", 0, 0, 0], ["Bi", "4c", 0, 0.2911, 0.25], ["S", "4c", 0, 0.9186, 0.25], ["Cl", "8f", 0, 0.3427, 0.5614]], "relaxed_in": "r²SCAN", "starting_structure": "a measured one from the Crystallography Open Database"}, "ground_state": {"method": "r²SCAN", "program": "our DFT code", "energy_above_hull_meV_per_atom": 0, "magnetic_order": "none"}, "notes_on_the_results": {"notes": ["The limits are from vacancies of Ag, Bi, S and Cl; interstitial Ag, Bi, S and Cl; the antisites Cl on S, Cl on Ag, Cl on Bi, S on Ag, S on Bi, Ag on Cl, Ag on S, Bi on Cl, Bi on Ag, S on Cl, Ag on Bi and Bi on S. Net charges are in brackets, with any spin. With its electrons paired, each is taken at its usual charges, or, if it has none, at growing charges of both signs, up to one that is too great for it, and beyond 4 only as far as its ions' full charges lead. Unpaired electrons are tried where one of those states has a level for them. A listed state needn't be the defect's stable one anywhere in the gap, and at a high charge may include carriers that the host traps beside it. The supercell has 50 atoms, and its images lie 11.3 Å apart. There, at one mean-value k-point, away from Γ, VASP relaxed 91 defect structures with PBEsol, and then, with r²SCAN, each defect's best at each charge that it held. A relaxation stops, often at its first step in the second functional, once it is predicted to gain under 4 meV more in the first or 8 meV in the second, and that gain is counted. One that runs out of steps may have up to 50 meV left. The size correction (after Kumagai and Oba) uses a static permittivity taken as 14 to 166 by axis. In our DFT code's perturbation theory with r²SCAN a polar vibration is too near zero in frequency to fix the permittivity, and that vibration is taken as real and very soft.", "Aligned by the mean electrostatic potential, HSE06's valence-band top lies 0.55 eV below r²SCAN's, and its conduction-band bottom 0.13 eV above r²SCAN's, whose gap is 1.28 eV with the supercell's settings. These values leave out spin–orbit coupling, which narrows the ground state's gap by 0.39 eV. The chemical potentials are bounded by the crystal's competing phases, calculated in our DFT code with r²SCAN at 0 K. Any lower form of its own formula is ignored.", "p-type limit: not settled, since the atoms didn't settle around one form of Ag on S (3+), which might pin first. The structures that did settle put it at 0.42 eV or more, counted from the valence-band top into the gap. With the Fermi level at that value, Cl on S (+) and Bi on Ag (2+) cost nothing. This is with chemical potentials, counted from the elements at 0 K, of −0.19 eV for Ag, −1.33 eV for Bi, 0.00 eV for S and −1.14 eV for Cl, in equilibrium with elemental S and solid Ag₅S₂Cl (structure by analogy). The limit depends on how stable solid Ag₅S₂Cl really is, for which only a predicted structure was used.", "In that growth, with the Fermi level at the valence-band top, the formation energies, in the order in which the donors would pin it, are −0.42 eV for Cl on S (+), −0.83 eV for Bi on Ag (2+), −0.78 eV for Ag on Cl (2+), −0.36 eV for the Cl vacancy (+), −0.29 eV for interstitial Ag (+), −0.70 eV for Bi on Cl (4+), −0.12 eV for interstitial Bi (3+), −0.02 eV for Ag on S (3+), 0.11 eV for the S vacancy (2+), 0.37 eV for Bi on Cl (3+, spin 1/2), 0.91 eV for interstitial Bi (2+, spin 1/2), 0.99 eV for Bi on Cl (2+), 1.32 eV for Ag on S (2+, spin 1/2), 0.82 eV for Ag on Cl (+, spin 1/2), 0.99 eV for S on Bi (+), 1.13 eV for S on Ag (+, spin 1), 1.19 eV for interstitial Cl (+), 1.46 eV for the S vacancy (+, spin 1/2), 1.48 eV for Ag on S (+) and 2.23 eV for Bi on Cl (+, spin 1/2). Cl on S (+) has 2 Ag at 2.64 Å and 2 Bi at 2.93 Å, where S had 2 Ag at 2.46 Å and 2 Bi at 2.68 Å.", "n-type limit: 0.57 eV, counted from the conduction-band bottom into the gap. With the Fermi level there, the Ag vacancy (−), S on Cl (−) and Ag on Bi (2−) cost nothing. This is in the growth that favours n-type doping most, with chemical potentials, counted from the elements at 0 K, of 0.00 eV for Ag, −0.59 eV for Bi, −0.44 eV for S and −1.39 eV for Cl, in equilibrium with elemental Ag.", "In that growth, with the Fermi level at the conduction-band bottom, the formation energies, in the order in which the acceptors would pin it, are −0.57 eV for the Ag vacancy (−), −0.57 eV for S on Cl (−), −1.14 eV for Ag on Bi (2−), −1.41 eV for the Bi vacancy (3−), −0.78 eV for Cl on Bi (4−), 0.66 eV for Cl on Bi (3−, spin 1/2), 0.57 eV for Cl on Ag (2−), 1.22 eV for Ag on Cl (4−), 0.72 eV for the S vacancy (2−), 1.50 eV for Bi on Cl (4−), 1.42 eV for Ag on Cl (3−, spin 1/2), 1.00 eV for Bi on Cl (2−), 1.05 eV for the Cl vacancy (2−, spin 1/2), 1.59 eV for Bi on Cl (3−, spin 1/2), 1.10 eV for Ag on Cl (2−), 1.11 eV for Cl on Bi (2−), 1.83 eV for Ag on S (3−), 1.55 eV for Ag on S (2−, spin 1/2), 0.93 eV for the Cl vacancy (−), 1.06 eV for interstitial Cl (−), 1.33 eV for the S vacancy (−, spin 1/2), 1.43 eV for Bi on S (−), 1.44 eV for Ag on Cl (−, spin 1/2), 1.56 eV for Ag on S (−), 1.65 eV for Bi on Cl (−, spin 1/2) and 2.37 eV for interstitial S (−, spin 1/2). Where a defect costs more at a greater charge, by these energies it never takes that charge with the Fermi level in the gap. For interstitial S (2−), Cl on Ag (4−) and a lower form of Bi on Cl (4−) there is only a rough estimate from PBEsol, by which each would pin the Fermi level later. Around the Ag vacancy (−), its 2 nearest S (at first 2.46 Å away) move about 0.1 Å inwards.", "Interstitial Bi (5+), interstitial Bi (4+), Cl on Ag (2+), Cl on Ag (+), Cl on Bi (2+), Cl on Bi (+), S on Ag (3+), S on Ag (2+), Ag on Cl (4+), Ag on Cl (3+), Bi on Ag (4+), Bi on Ag (3+) and Cl on Ag (−) are left out, since each doesn't hold that charge here, and takes electrons from the valence band or from distant atoms. Whether a defect holds a charge was tested only in PBEsol or r²SCAN, so a state that is left out might be held with the Fermi level between r²SCAN's band edge and HSE06's."]}, "run_times": {"this_property": ["Our DFT code, r²SCAN single point, 2 runs (10 atoms): 8 s (40 k-points) and 18 s (162 k-points) on 4 vCPUs (AMD EPYC).", "Our DFT code, HSE06 single point with band energies (10 atoms, 81 k-points, bands at 2 k-points): 68 s on 16 vCPUs (AMD EPYC).", "Our DFT code, r²SCAN single point with band energies (10 atoms, 96 k-points, bands at 4 k-points): 12 s on 4 vCPUs (Intel Xeon).", "Our DFT code, r²SCAN DFPT Γ-point phonons, permittivity and Born charges with their ground state (10 atoms, 120 k-points, further k-points of its own for the field's response): 61 s on 16 vCPUs (AMD EPYC).", "Our DFT code, r²SCAN DFPT Γ-point phonons with their ground state (10 atoms, 400 k-points): 73 s on 16 vCPUs (AMD EPYC).", "pydefect, finite-size charge corrections, 139 runs: 2 to 4 s each on 4 vCPUs, summing to 5.4 min.", "Its runs, timed or not, include those on the perfect crystal, and any on an element, but not those behind its hull of competing phases."]}}